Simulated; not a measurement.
{"formula": "Ce2Pd2In", "space_group": "P4/mbm", "property": "a calculation that gave no result", "of": {"calculation": "the spins' linear response", "settings": {"transition": "Curie", "functional": "r2SCAN"}}, "method": {"name": "the spins' linear response, for the crystal as relaxed in r²SCAN", "program": "dft"}, "notes": ["The remaining notes are on the crystal's structure and ground state.", "r²SCAN leaves the 4f electron of trivalent Ce at the Fermi level, which can make an insulator a metal. A partly filled 4f shell has several states in r²SCAN, and a calculation can end in one that is up to 0.1 eV per atom above the lowest.", "r²SCAN can give a metal moments that are too large, or that the real one lacks, and can choose the wrong order."], "caution": "The crystal's structure or ground state is in some doubt; see the notes after the results.", "structure": {"cell": {"a": 7.807, "c": 3.867}, "sites": [["Ce", "4g", 0.1751, 0.6751, 0], ["Pd", "4h", 0.3705, 0.8705, 0.5], ["In", "2b", 0, 0, 0.5]], "relaxed_in": "r²SCAN", "starting_structure": "a calculated one from the Materials Project"}, "ground_state": {"method": "r²SCAN", "program": "dft", "energy_above_hull_meV_per_atom": 23, "magnetic_order": "ferromagnetic", "kind_of_order_is_decided_in_this_method": false}, "notes_on_the_results": {"notes": ["The calculation in r²SCAN gave no ordering temperature. In this calculation the order doesn't hold, since some of its spins turn over or die, so there are no values.", "The remaining notes are on the crystal's structure and ground state.", "The crystal lies 23 meV per atom above another structure of this formula, one from the Materials Project in space group P4/mbm, which starts out like this one and relaxes to a lower minimum.", "The magnetic order is undecided, since the runs disagree on how the lowest states rank.", "The magnetic order is in doubt, since the runs that ranked the orders may have filled the orbitals differently.", "An earlier run with moments ended about 24 meV per atom below the ground state that is given, in a state of the electrons that the final runs didn't find again. So the crystal's energy is probably too high by about that, and the differences between its magnetic orders are in doubt."]}, "run_times": {"this_calculation": ["r²SCAN single point (10 atoms, 72 k-points, spin-polarised, light settings): 2.7 min on 4 vCPUs (AMD EPYC)."]}}